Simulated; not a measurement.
{"formula": "Sc3Ni11Ge4", "space_group": "P6_3/mmc", "property": "orbital make-up of the electronic states", "method": {"name": "r²SCAN, with Löwdin's projections of the states", "program": "our DFT code", "known_error": "In our tests on 61 crystals, our DFT code and VASP agreed within 0.05 eV on a centre and 1 point on a share nine times in ten, but another choice of orbitals often changes a share by 10 to 60% of itself, and typically moves a centre by 0.1 eV, or by 0.3 for an early metal's d and 0.7 for a metal's p."}, "notes": ["Our DFT code projects the states on free atoms' orbitals, made orthogonal by Löwdin's method, and our own script averages over energy, so counts and shares are approximate.", "A shell's centre is the mean energy of the middle 80% of its filled states, over all its element's atoms, and its marks are the means around their 10% and 90% points. Its count includes its share of the bonds, so a formally empty shell has one too.", "Energies are from the Fermi level, and states are counted down to −12 eV, or −17 for Sc 3d, Ge 4s and Ge 4p. A shell may have gaps between its marks, so its centre is a mean and needn't be a level. Weight in a distant band can pull a mark far out, and the centre too.", "Densities of states are of both spins, and are converged to about 5%, except beside narrow peaks and in dips. Those at the Fermi level are averaged over about 0.1 eV, so beside a steep edge they take in its tail.", "The rest of the states lies in shells that aren't named, such as most elements' outer s, or in no orbital, as between the atoms. Most metals' empty p shells aren't projected on, so their neighbours' counts and shares take in part of that weight.", "The d shell of Sc is wide enough to take in part of the neighbours' states, so its weight in the filled states and at the Fermi level can be too high."], "caution": "The crystal's structure or ground state is in some doubt; see the notes after the results.", "values": {"filled_shells": {"Sc 3d": {"electrons_per_atom": 1.9, "centre_eV": -2.35, "lower_mark_eV": -6.1, "upper_mark_eV": -0.4}, "Ni 3d": {"electrons_per_atom": 8.9, "centre_eV": -1.99, "lower_mark_eV": -3.7, "upper_mark_eV": -0.7}, "Ge 4s": {"electrons_per_atom": 1.4, "centre_eV": -9.78, "lower_mark_eV": -11.1, "upper_mark_eV": -4.8}, "Ge 4p": {"electrons_per_atom": 3.3, "centre_eV": -4.18, "lower_mark_eV": -6.2, "upper_mark_eV": -1.3}}, "states_at_the_fermi_level_per_eV_per_atom": 0.78, "mean_states_per_eV_per_atom_in_ranges_from_the_fermi_level": {"−1.5 to 0 eV": 1.52, "−0.3 to 0 eV": 0.82, "0 to 0.3 eV": 0.65, "0 to 1.5 eV": 0.5}, "shares_at_the_fermi_level_percent": {"Ni 3d": 63, "Sc 3d": 13, "Ge 4p": 13, "Ge 4s": 1, "the rest": 10}, "states_at_the_fermi_level_per_eV_per_atom_of_its_element": {"Sc 3d": 0.62, "Ni 3d": 0.8, "Ge 4s": 0.051, "Ge 4p": 0.44}}, "structure": {"cell": {"a": 8.019, "c": 8.362}, "sites": [["Sc", "6h", 0.1965, 0.393, 0.25], ["Ni", "4f", "1/3", "2/3", 0.0027], ["Ni", "6h", 0.5639, 0.1278, 0.25], ["Ni", "12k", 0.1543, 0.3086, 0.5944], ["Ge", "2b", 0, 0, 0.25], ["Ge", "6g", 0.5, 0, 0]], "relaxed_in": "r²SCAN", "starting_structure": "a calculated one from the Materials Project"}, "ground_state": {"method": "r²SCAN", "program": "our DFT code", "energy_above_hull_meV_per_atom": 55, "magnetic_order": "none"}, "notes_on_the_results": {"notes": ["Within 1.5 eV of the Fermi level the density of states, per eV and atom and averaged over about 0.1 eV, is highest (2.60) at −1.30 eV. It stays above half of that from −2.98 to −0.63 eV, which reaches beyond those 1.5 eV. Within 1.5 eV of the Fermi level it is lowest (0.36) at +1.35 eV.", "The remaining notes are on the crystal's structure and ground state.", "Another structure of this formula, one from the Materials Project in space group P6_3/mmc too but with its atoms arranged differently, lies 44 meV per atom below the crystal."]}, "run_times": {"this_property": ["Our DFT code, r²SCAN single point with density of states (36 atoms, 5×5×5 k-mesh, 800-point k-mesh for the density of states): 98 s on 16 vCPUs (AMD EPYC)."]}}